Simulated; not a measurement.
{"subject": "Diffusion of Pb along the Σ5 (310)[001] symmetric tilt boundary of Cu (fcc)", "series": ["Solutes and the host's own atoms diffusing along the Σ5 (310)[001] symmetric tilt boundary of Cu (fcc), in which the moving element changes", "Diffusion of Pb along grain boundaries of Cu (fcc), in which the boundary changes", "Diffusion of Pb along the Σ5 (310)[001] symmetric tilt boundary of metals, in which the host changes"], "method": "Plane-wave PAW r²SCAN, at a cutoff of 450 eV, with no spin–orbit coupling, zero-point energy, tunnelling or entropy. The periodic cell has 160 sites and one defect, 9.1 Å from its images. Its size is fixed, as are the atoms at its second boundary, 11.6 Å away. The perfect crystal's cell has 108 sites, and meshes that are about as dense. A learned potential proposed the defect's forms and the hops between them, some of several atoms at once, within about 4.5 Å of the boundary. An optimiser of ours then relaxed on r²SCAN's forces the forms that might be lowest, and the forms and saddles of the lowest routes, aiming at 0.03 eV/Å, on 4 k-points and with a Gaussian smearing of 0.25 eV. Those runs had no spin. It passed by those of the host's hops that the potential, corrected by the case's DFT results, put about 0.3 eV or more under their route's top. Hops in which atoms pass from site to site in a ring round the cell were left out. Each relaxed hop was traced from end to end, in steps that move no atom by more than about 1 Å, so a short one may have no points but its ends and its top. No frequencies were calculated. Each energy is a single point on 32 k-points, with a search for lower electronic states, extrapolated from a smearing of 0.15 eV. There the program solves a few k-points and interpolates to the rest, and the search's trials take a coarser mesh. The other methods are such single points on r²SCAN's deciding structures, on 32 k-points, scaled to their own volume of Cu: PBEsol (360 eV, lengths × 0.9964) and RPBE (360 eV, lengths × 1.0269). Lengths, charges and moments are r²SCAN's. A route is a chain of hops that carries Pb on without end, at least partly along the named direction, and its migration barrier is its highest point over that defect's lowest form. A guest and its vacancy or extra atom travel together, within about half the cell's width, so routes on which they part are left out. Each activation energy counts from the lowest state in its own cell, so where the boundary binds the mover it can have a higher one than the crystal and still carry more. An activation energy adds the cost of forming that defect from the lowest state of Pb in the same cell, with the host's atoms taken from or given to the perfect crystal.", "known_errors": "In random cases without a gap, a second search, twice as hard and on another potential, changed the easiest direction's value by 0.03 eV on average (2% of the mean value), and by over 0.1 eV in 4 of 32, and the other direction's by 0.02 eV on average (1% of the mean value), and by over 0.1 eV in 3 of 32. In tests, mostly of metals' grain boundaries, a new search in a cell of about twice the area changed the easiest direction's value by 0.15 eV on average (8% of the mean value), and by over 0.1 eV in 7 of 12, and the other direction's by 0.13 eV on average (6% of the mean value), and by over 0.1 eV in 3 of 11. One ordered boundary or interface at 0 K isn't a real one, which is more disordered and has many routes.", "lab_check": "This sort missed its lab check, of activation energies in metals. Differences between guests in one metal were off by 0.41 eV, or 148% of their measured size. Differences between metals' self-diffusion were off by 0.50 eV, or 54% of their measured size. Most guests' measurements are of the triple product, which includes segregation, and were compared with the route's top over the guest in the perfect crystal. The median of three of our higher-energy boundaries stood for a polycrystal. Each was taken in its easiest direction, though a real polycrystal needs the harder ones too.", "clean_boundary": {"method": "r²SCAN", "crystal": "fcc", "sigma": 5, "disorientation_deg": 36.87, "energy_J_m2": 0.972, "excess_volume_A": 0.33, "work_of_separation_J_m2": 2.82, "roomiest_hole_radius_A": 2.03, "roomiest_hole_radius_in_the_bulk_A": 1.79, "repeat_in_coincidence_cells": 1, "found_by": "A search of 1,189 trials on interatomic potentials, ranked by the learned PET-MAD, varied the grains' slide, the boundary's number of atoms and its repeat, at the crystal's composition. r²SCAN relaxed the lowest candidates, and this is the lowest of those that ended soundly, or the simplest that ties with it."}, "doubts": ["Some of these results are doubtful; see the notes after them."], "in_the_perfect_crystal": [{"defect": "Pb on a site", "searched": {"PET-MAD": {"starts": 5, "forms": 1}, "r²SCAN": {"forms": 1}}, "forms": [{"form": "A", "Pb": {"neighbours_A": {"Cu": [2.65, 2.65, 2.65, 2.65, 2.65, 2.65, 2.65, 2.65, 2.65, 2.65, 2.65, 2.65]}, "next_atom_beyond_those_A": 3.59, "Voronoi_volume_A3": 13.2, "from_the_nearest_Cu_site_A": 0.0, "Bader_charge_e": 0.13}, "over_the_lowest_form_eV": {"r²SCAN": 0.0}}], "lowest_form_over_the_lowest_state_of_Pb_here_eV": {"r²SCAN": 0.0, "PBEsol": 0.0, "RPBE": 0.0}}, {"defect": "Pb in place of Cu, with one Cu vacancy", "searched": {"PET-MAD": {"starts": 20, "forms": 5, "paths": 9}, "r²SCAN": {"forms": 2, "paths": 2, "further_tops_looked_at": 1}}, "forms": [{"form": "A", "Pb": {"neighbours_A": {"Cu": [2.58, 2.58, 2.58, 2.58, 2.65, 2.65, 2.76, 2.76, 2.76, 2.76, 2.85]}, "next_atom_beyond_those_A": 3.34, "Voronoi_volume_A3": 14.8, "from_the_nearest_Cu_site_A": 0.31, "Bader_charge_e": 0.17}, "emptiest_Cu_site_before_it_was_emptied": {"neighbours_A": {"Cu": [2.53, 2.53, 2.53, 2.53, 2.53, 2.53, 2.53, 2.53, 2.53, 2.53, 2.53, 2.53]}, "next_atom_beyond_those_A": 3.58, "Voronoi_volume_A3": 11.4}, "nearest_atom_to_that_site_now_A": 2.22, "Pb_to_that_A": 2.22, "over_the_lowest_form_eV": {"r²SCAN": 0.0}}, {"form": "B", "Pb": {"neighbours_A": {"Cu": [2.64, 2.65, 2.65, 2.65, 2.65, 2.65, 2.65, 2.66, 2.66, 2.66, 2.66, 2.67]}, "next_atom_beyond_those_A": 3.57, "Voronoi_volume_A3": 13.2, "from_the_nearest_Cu_site_A": 0.02, "Bader_charge_e": 0.13}, "emptiest_Cu_site_before_it_was_emptied": {"neighbours_A": {"Cu": [2.53, 2.53, 2.53, 2.53, 2.53, 2.53, 2.53, 2.53, 2.53, 2.53, 2.53, 2.53]}, "next_atom_beyond_those_A": 3.58, "Voronoi_volume_A3": 11.4}, "nearest_atom_to_that_site_now_A": 2.4, "Pb_to_that_A": 4.36, "over_the_lowest_form_eV": {"r²SCAN": 0.51}}], "lowest_form_over_the_lowest_state_of_Pb_here_eV": {"r²SCAN": 0.63, "PBEsol": 0.73, "RPBE": 0.55}, "main_hops": [{"hop": 1, "between_forms": ["A", "A"], "atoms_that_move_A": [["Pb", 1.91]], "Pb_at_the_top": {"neighbours_A": {"Cu": [2.49, 2.49, 2.49, 2.49, 2.83, 2.83, 2.83, 2.83]}, "next_atom_beyond_those_A": 3.33, "Voronoi_volume_A3": 16.1, "Bader_charge_e": 0.27}, "top_over_its_two_ends_eV": {"r²SCAN": [0.28, 0.28]}, "top_over_the_lowest_form_eV": {"r²SCAN": 0.28}}, {"hop": 2, "between_forms": ["A", "B"], "atoms_that_move_A": [["Cu", 2.39]], "Cu_at_the_top": {"neighbours_A": {"Cu": [2.33, 2.34, 2.35, 2.37]}, "next_atom_beyond_those_A": 2.7, "Voronoi_volume_A3": 14.5, "Bader_charge_e": 0.07}, "top_over_its_two_ends_eV": {"r²SCAN": [0.89, 0.38]}, "top_over_the_lowest_form_eV": {"r²SCAN": 0.89}}], "lowest_route_in_any_direction": {"hops_in_a_repeat": 7, "repeat_A": 2.53, "highest_hop": 2, "migration_barrier_eV": {"r²SCAN": 0.89, "PBEsol": 0.9, "RPBE": 0.76}}}, {"defect": "Pb as an interstitial, or on a site beside an interstitial Cu atom", "not_calculated": "The learned potential put this defect's forms, and any routes that it found, over 1 eV above another's."}], "at_the_boundary": [{"defect": "Pb on a site", "searched": {"PET-MAD": {"starts": 25, "forms": 9}, "r²SCAN": {"forms": 1}}, "forms": [{"form": "A", "Pb": {"height_A": 0.0, "neighbours_A": {"Cu": [2.72, 2.72, 2.72, 2.72, 2.72, 2.72, 2.91, 2.91, 2.91, 2.91, 2.93, 2.94, 2.96, 2.96]}, "next_atom_beyond_those_A": 3.58, "Voronoi_volume_A3": 15.7, "from_the_nearest_Cu_site_A": 0.07, "Bader_charge_e": 0.25}, "over_the_lowest_form_eV": {"r²SCAN": 0.0}}]}, {"defect": "Pb in place of Cu, with one Cu vacancy", "searched": {"PET-MAD": {"starts": 202, "forms": 133, "paths": 234}, "r²SCAN": {"forms": 14, "paths": 10, "further_tops_looked_at": 13}}, "forms": [{"form": "A", "Pb": {"height_A": 0.01, "neighbours_A": {"Cu": [2.7, 2.71, 2.76, 2.89, 2.9, 2.9, 2.91, 3.06, 3.07, 3.22, 3.23, 3.24, 3.24]}, "next_atom_beyond_those_A": 3.46, "Voronoi_volume_A3": 17.9, "from_the_nearest_Cu_site_A": 1.14, "Bader_charge_e": 0.26}, "emptiest_Cu_site_before_it_was_emptied": {"height_A": 1.15, "neighbours_A": {"Cu": [2.29, 2.42, 2.44, 2.44, 2.44, 2.51, 2.52, 2.52, 2.65, 2.65]}, "next_atom_beyond_those_A": 3.43, "Voronoi_volume_A3": 11.9}, "nearest_atom_to_that_site_now_A": 1.16, "Pb_to_that_A": 1.16, "over_the_lowest_form_eV": {"r²SCAN": 0.0}}, {"form": "B", "Pb": {"height_A": 1.0, "neighbours_A": {"Cu": [2.59, 2.6, 2.64, 2.65, 2.68, 2.77, 2.78, 2.89, 2.96, 3.02]}, "next_atom_beyond_those_A": 3.26, "Voronoi_volume_A3": 16.4, "from_the_nearest_Cu_site_A": 1.07, "Bader_charge_e": 0.21}, "emptiest_Cu_site_before_it_was_emptied": {"height_A": 1.15, "neighbours_A": {"Cu": [2.29, 2.42, 2.44, 2.44, 2.44, 2.51, 2.52, 2.52, 2.65, 2.65]}, "next_atom_beyond_those_A": 3.43, "Voronoi_volume_A3": 11.9}, "nearest_atom_to_that_site_now_A": 1.58, "Pb_to_that_A": 1.58, "host_atoms_well_off_their_sites": 1, "over_the_lowest_form_eV": {"r²SCAN": 0.92}}, {"form": "C", "Pb": {"height_A": 1.02, "neighbours_A": {"Cu": [2.43, 2.58, 2.61, 2.62, 2.7, 2.7, 2.73, 2.75, 2.79, 2.79]}, "next_atom_beyond_those_A": 3.48, "Voronoi_volume_A3": 14.8, "from_the_nearest_Cu_site_A": 0.17, "Bader_charge_e": 0.12}, "emptiest_Cu_site_before_it_was_emptied": {"height_A": 1.15, "neighbours_A": {"Cu": [2.29, 2.42, 2.44, 2.44, 2.44, 2.51, 2.52, 2.52, 2.65, 2.65]}, "next_atom_beyond_those_A": 3.43, "Voronoi_volume_A3": 11.9}, "nearest_atom_to_that_site_now_A": 2.04, "Pb_to_that_A": 3.59, "over_the_lowest_form_eV": {"r²SCAN": 1.47}}, {"form": "D", "Pb": {"height_A": 0.01, "neighbours_A": {"Cu": [2.54, 2.54, 2.62, 2.62, 2.63, 2.63, 2.71, 2.71, 2.81, 2.81]}, "next_atom_beyond_those_A": 3.23, "Voronoi_volume_A3": 14.3, "from_the_nearest_Cu_site_A": 0.27, "Bader_charge_e": 0.04}, "emptiest_Cu_site_before_it_was_emptied": {"height_A": 1.15, "neighbours_A": {"Cu": [2.29, 2.42, 2.44, 2.44, 2.44, 2.51, 2.52, 2.52, 2.65, 2.65]}, "next_atom_beyond_those_A": 3.43, "Voronoi_volume_A3": 11.9}, "nearest_atom_to_that_site_now_A": 2.04, "Pb_to_that_A": 3.35, "over_the_lowest_form_eV": {"r²SCAN": 1.55}}, {"form": "E", "Pb": {"height_A": 0.01, "neighbours_A": {"Cu": [2.56, 2.56, 2.6, 2.63, 2.64, 2.75, 2.8]}, "next_atom_beyond_those_A": 3.1, "Voronoi_volume_A3": 16.7, "from_the_nearest_Cu_site_A": 0.87, "Bader_charge_e": 0.22}, "emptiest_Cu_site_before_it_was_emptied": {"height_A": 1.15, "neighbours_A": {"Cu": [2.29, 2.42, 2.44, 2.44, 2.44, 2.51, 2.52, 2.52, 2.65, 2.65]}, "next_atom_beyond_those_A": 3.43, "Voronoi_volume_A3": 11.9}, "nearest_atom_to_that_site_now_A": 1.92, "Pb_to_that_A": 2.68, "host_atoms_well_off_their_sites": 1, "over_the_lowest_form_eV": {"r²SCAN": 1.56}}], "lowest_form_over_the_lowest_state_of_Pb_here_eV": {"r²SCAN": 0.0, "PBEsol": 0.0, "RPBE": 0.0}, "main_hops": [{"hop": 1, "between_forms": ["one that isn't listed", "E"], "atoms_that_move_A": [["Cu", 2.01]], "Cu_at_the_top": {"height_A": 0.68, "neighbours_A": {"Cu": [2.27, 2.37, 2.43, 2.44, 2.48, 2.59, 2.81, 2.85, 2.91], "Pb": [2.57]}, "next_atom_beyond_those_A": 3.26, "Voronoi_volume_A3": 13.1, "Bader_charge_e": -0.02}, "top_over_the_lowest_form_eV": {"r²SCAN": 1.62}}, {"hop": 2, "between_forms": ["E", "D"], "atoms_that_move_A": [["Cu", 1.79], ["Pb", 1.5]], "Pb_at_the_top": {"height_A": 0.02, "neighbours_A": {"Cu": [2.52, 2.53, 2.59, 2.6, 2.71, 2.77, 2.77, 2.78, 2.96, 2.98, 3.06, 3.18]}, "next_atom_beyond_those_A": 3.72, "Voronoi_volume_A3": 15.0, "Bader_charge_e": 0.08}, "top_over_its_two_ends_eV": {"r²SCAN": [0.1, 0.1]}, "top_over_the_lowest_form_eV": {"r²SCAN": 1.65}}, {"hop": 3, "between_forms": ["one that isn't listed", "one that isn't listed"], "atoms_that_move_A": [["Cu", 1.69]], "Cu_at_the_top": {"height_A": 0.54, "neighbours_A": {"Cu": [2.38, 2.42, 2.42, 2.55, 2.6, 2.62, 2.68, 2.83]}, "next_atom_beyond_those_A": 3.16, "Voronoi_volume_A3": 14.9, "Bader_charge_e": 0.06}, "top_over_the_lowest_form_eV": {"r²SCAN": 1.7}}, {"hop": 4, "between_forms": ["C", "one that isn't listed"], "atoms_that_move_A": [["Cu", 2.44], ["Cu", 2.44], ["Pb", 1.49]], "Pb_at_the_top": {"height_A": 1.12, "neighbours_A": {"Cu": [2.48, 2.55, 2.63, 2.65, 2.7, 2.71, 2.78, 2.81, 2.84, 2.89]}, "next_atom_beyond_those_A": 3.36, "Voronoi_volume_A3": 15.4, "Bader_charge_e": 0.16}, "top_over_the_lowest_form_eV": {"r²SCAN": 1.71}}, {"hop": 5, "between_forms": ["C", "B"], "atoms_that_move_A": [["Cu", 2.6], ["Pb", 1.65]], "Pb_at_the_top": {"height_A": 1.09, "neighbours_A": {"Cu": [2.46, 2.61, 2.61, 2.62, 2.64, 2.67, 2.71, 2.72, 2.76, 2.81]}, "next_atom_beyond_those_A": 3.44, "Voronoi_volume_A3": 14.5, "Bader_charge_e": 0.09}, "top_over_its_two_ends_eV": {"r²SCAN": [0.32, 0.87]}, "top_over_the_lowest_form_eV": {"r²SCAN": 1.79}}], "lowest_route_along_[001]": {"hops_in_a_repeat": 6, "repeat_A": {"[001]": 3.58, "[1-30]": 0.0}, "highest_hop": 2, "migration_barrier_eV": {"r²SCAN": 1.65, "PBEsol": 1.78, "RPBE": 1.52}}, "lowest_route_along_[1-30]": {"highest_hop": 5, "migration_barrier_eV": {"r²SCAN": 1.79, "PBEsol": 1.9, "RPBE": 1.63}}}, {"defect": "Pb as an interstitial, or on a site beside an interstitial Cu atom", "searched": {"PET-MAD": {"starts": 146, "forms": 59, "paths": 620}, "r²SCAN": {"forms": 20, "paths": 20, "further_tops_looked_at": 16}}, "forms": [{"form": "A", "Pb": {"height_A": 0.0, "neighbours_A": {"Cu": [2.72, 2.72, 2.73, 2.73, 2.75, 2.75, 2.92, 2.92, 2.97, 2.97, 2.97, 2.97, 2.97, 3.0]}, "next_atom_beyond_those_A": 3.48, "Voronoi_volume_A3": 15.9, "from_the_nearest_Cu_site_A": 0.11, "Bader_charge_e": 0.27}, "Cu_atom_farthest_off_a_site": {"height_A": 0.03, "neighbours_A": {"Cu": [2.3, 2.3, 2.32, 2.36, 2.36, 2.36, 2.37, 2.53, 2.53, 2.74, 2.82]}, "next_atom_beyond_those_A": 3.79, "Voronoi_volume_A3": 10.4, "from_the_nearest_Cu_site_A": 1.91}, "Pb_to_that_A": 3.85, "host_atoms_well_off_their_sites": 1, "over_the_lowest_form_eV": {"r²SCAN": 0.0}}, {"form": "B", "Pb": {"height_A": 1.66, "neighbours_A": {"Cu": [2.64, 2.64, 2.67, 2.78, 2.78, 2.83, 2.83, 2.87, 2.88, 2.88, 2.95, 2.96, 3.18]}, "next_atom_beyond_those_A": 3.36, "Voronoi_volume_A3": 15.7, "from_the_nearest_Cu_site_A": 0.67, "Bader_charge_e": 0.23}, "Cu_atom_farthest_off_a_site": {"height_A": 0.34, "neighbours_A": {"Cu": [2.31, 2.33, 2.38, 2.39, 2.46, 2.5, 2.53, 2.53, 2.72], "Pb": [2.83]}, "next_atom_beyond_those_A": 3.11, "Voronoi_volume_A3": 12.0, "from_the_nearest_Cu_site_A": 1.77}, "Pb_to_that_A": 2.83, "host_atoms_well_off_their_sites": 2, "over_the_lowest_form_eV": {"r²SCAN": 0.47}}, {"form": "C", "Pb": {"height_A": 1.02, "neighbours_A": {"Cu": [2.45, 2.57, 2.64, 2.65, 2.69, 2.73, 2.75, 2.76, 2.78, 2.8]}, "next_atom_beyond_those_A": 3.28, "Voronoi_volume_A3": 14.9, "from_the_nearest_Cu_site_A": 0.22, "Bader_charge_e": 0.15}, "Cu_atom_farthest_off_a_site": {"height_A": 0.07, "neighbours_A": {"Cu": [2.28, 2.3, 2.32, 2.34, 2.35, 2.36, 2.36, 2.51, 2.53, 2.71, 2.91]}, "next_atom_beyond_those_A": 3.63, "Voronoi_volume_A3": 10.3, "from_the_nearest_Cu_site_A": 1.96}, "Pb_to_that_A": 5.44, "host_atoms_well_off_their_sites": 1, "over_the_lowest_form_eV": {"r²SCAN": 0.77}}, {"form": "D", "Pb": {"height_A": 0.14, "neighbours_A": {"Cu": [2.47, 2.49, 2.68, 2.69, 2.86, 2.92, 3.0, 3.02, 3.04, 3.06, 3.08]}, "next_atom_beyond_those_A": 3.15, "Voronoi_volume_A3": 16.4, "from_the_nearest_Cu_site_A": 1.2, "Bader_charge_e": 0.25}, "Cu_atom_farthest_off_a_site": {"height_A": 0.17, "neighbours_A": {"Cu": [2.28, 2.31, 2.34, 2.35, 2.35, 2.38, 2.43, 2.49, 2.58, 2.6]}, "next_atom_beyond_those_A": 3.09, "Voronoi_volume_A3": 10.5, "from_the_nearest_Cu_site_A": 1.94}, "Pb_to_that_A": 4.86, "host_atoms_well_off_their_sites": 2, "over_the_lowest_form_eV": {"r²SCAN": 1.01}}, {"form": "E", "Pb": {"height_A": 1.64, "neighbours_A": {"Cu": [2.51, 2.54, 2.63, 2.64, 2.67, 2.83, 2.84, 2.85, 2.86, 2.89]}, "next_atom_beyond_those_A": 3.16, "Voronoi_volume_A3": 15.5, "from_the_nearest_Cu_site_A": 1.1, "Bader_charge_e": 0.2}, "Cu_atom_farthest_off_a_site": {"height_A": 0.27, "neighbours_A": {"Cu": [2.27, 2.3, 2.37, 2.41, 2.41, 2.42, 2.42, 2.49, 2.57, 2.62]}, "next_atom_beyond_those_A": 3.2, "Voronoi_volume_A3": 10.9, "from_the_nearest_Cu_site_A": 1.83}, "Pb_to_that_A": 4.7, "host_atoms_well_off_their_sites": 3, "over_the_lowest_form_eV": {"r²SCAN": 1.28}}], "main_hops": [{"hop": 1, "between_forms": ["one that isn't listed", "one that isn't listed"], "atoms_that_move_A": [["Cu", 2.26], ["Cu", 2.14], ["Cu", 1.97], ["Pb", 1.61], ["Cu", 1.18], ["Cu", 0.91]], "Pb_at_the_top": {"height_A": 0.94, "neighbours_A": {"Cu": [2.6, 2.63, 2.63, 2.65, 2.7, 2.75, 2.84, 2.87, 2.95, 3.04, 3.04, 3.19]}, "next_atom_beyond_those_A": 3.32, "Voronoi_volume_A3": 15.9, "Bader_charge_e": 0.23}, "top_over_the_lowest_form_eV": {"r²SCAN": 1.22}}, {"hop": 2, "between_forms": ["one that isn't listed", "one that isn't listed"], "atoms_that_move_A": [["Cu", 1.79], ["Cu", 1.64], ["Cu", 1.46], ["Cu", 1.17], ["Cu", 1.12]], "Cu_at_the_top": {"height_A": 0.35, "neighbours_A": {"Cu": [2.29, 2.29, 2.29, 2.38, 2.41, 2.43, 2.49, 2.53]}, "next_atom_beyond_those_A": 2.95, "Voronoi_volume_A3": 11.7, "Bader_charge_e": -0.03}, "top_over_the_lowest_form_eV": {"r²SCAN": 1.34}}, {"hop": 3, "between_forms": ["D", "C"], "atoms_that_move_A": [["Cu", 2.13], ["Pb", 1.07]], "Pb_at_the_top": {"height_A": 0.84, "neighbours_A": {"Cu": [2.46, 2.59, 2.62, 2.65, 2.66, 2.81, 2.86, 2.86, 2.87, 2.92, 3.1]}, "next_atom_beyond_those_A": 3.37, "Voronoi_volume_A3": 15.5, "Bader_charge_e": 0.19}, "top_over_its_two_ends_eV": {"r²SCAN": [0.35, 0.59]}, "top_over_the_lowest_form_eV": {"r²SCAN": 1.36}}, {"hop": 4, "between_forms": ["E", "one that isn't listed"], "atoms_that_move_A": [["Cu", 1.73], ["Cu", 1.57], ["Pb", 1.22], ["Cu", 0.95]], "Pb_at_the_top": {"height_A": 1.56, "neighbours_A": {"Cu": [2.51, 2.58, 2.59, 2.67, 2.68, 2.72, 2.73, 2.78, 2.8, 2.88, 3.15]}, "next_atom_beyond_those_A": 3.2, "Voronoi_volume_A3": 14.8, "Bader_charge_e": 0.19}, "top_over_the_lowest_form_eV": {"r²SCAN": 1.38}}, {"hop": 5, "between_forms": ["B", "E"], "atoms_that_move_A": [["Cu", 2.14], ["Cu", 2.12], ["Cu", 2.09], ["Pb", 1.78], ["Cu", 1.75], ["Cu", 1.68], ["Cu", 0.86]], "Pb_at_the_top": {"height_A": 1.65, "neighbours_A": {"Cu": [2.53, 2.54, 2.63, 2.71, 2.73, 2.8, 2.81, 2.83, 3.08, 3.11, 3.15]}, "next_atom_beyond_those_A": 3.23, "Voronoi_volume_A3": 16.2, "Bader_charge_e": 0.24}, "top_over_its_two_ends_eV": {"r²SCAN": [0.92, 0.11]}, "top_over_the_lowest_form_eV": {"r²SCAN": 1.39}}], "lowest_route_along_[001]": {"hops_in_a_repeat": 16, "repeat_A": {"[001]": 3.58, "[1-30]": 0.0}, "highest_hop": 3, "migration_barrier_eV": {"r²SCAN": 1.36, "PBEsol": 1.42, "RPBE": 1.19}}, "lowest_route_along_[1-30]": {"hops_in_a_repeat": 7, "repeat_A": {"[001]": 0.0, "[1-30]": 5.65}, "highest_hop": 5, "migration_barrier_eV": {"r²SCAN": 1.39, "PBEsol": 1.44, "RPBE": 1.21}}}], "result": {"in the perfect crystal": {"carried_in_r²SCAN_by": "Pb in place of Cu, with one Cu vacancy", "activation_energy_eV": {"r²SCAN": 1.52, "PBEsol": 1.63, "RPBE": 1.31}}, "along [001]": {"carried_in_r²SCAN_by": "Pb as an interstitial, or on a site beside an interstitial Cu atom", "activation_energy_eV": {"r²SCAN": 1.61, "PBEsol": 1.66, "RPBE": 1.47}}, "along [1-30]": {"carried_in_r²SCAN_by": "Pb as an interstitial, or on a site beside an interstitial Cu atom", "activation_energy_eV": {"r²SCAN": 1.65, "PBEsol": 1.68, "RPBE": 1.49}}, "segregation_energy_eV_negative_if_bound": {"r²SCAN": -1.41, "PBEsol": -1.43, "RPBE": -1.29}, "easiest_top_over_the_lowest_state_in_the_perfect_crystal_eV": {"r²SCAN": 0.21, "PBEsol": 0.22, "RPBE": 0.18}, "easiest_direction_less_the_perfect_crystal_eV": {"r²SCAN": 0.09, "PBEsol": 0.03, "RPBE": 0.16}, "agreement": "In r²SCAN and RPBE the activation energy is higher along the boundary. In PBEsol the difference is within 0.05 eV of zero. They span 0.13 eV, or 81% of the largest.", "with_the_segregation_energy_counted": {"about": "That difference plus the segregation energy is the change in the activation energy of the flux of Pb, while it's dilute and in equilibrium with the perfect crystal. A strongly bound one soon fills its sites, and then gains less.", "easiest_direction_less_the_perfect_crystal_eV": {"r²SCAN": -1.32, "PBEsol": -1.4, "RPBE": -1.13}, "agreement": "The methods agree on the sign. In r²SCAN, PBEsol and RPBE that flux has a lower activation energy along the boundary. They span 0.27 eV, or 19% of the largest."}, "log10_rates": {"about": "The common logarithm of (kT/h) exp(−E/kT), per second, with that activation energy as E. The prefactor is assumed, and entropies and correlation are left out, so it may be off by a few powers of ten.", "at_100_C": {"easiest direction": {"r²SCAN": -8.9, "PBEsol": -9.5, "RPBE": -7.0, "spread": 2.5}, "perfect crystal": {"r²SCAN": -7.6, "PBEsol": -9.1, "RPBE": -4.8, "spread": 4.3}}, "at_400_C": {"easiest direction": {"r²SCAN": 1.1, "PBEsol": 0.7, "RPBE": 2.1, "spread": 1.4}, "perfect crystal": {"r²SCAN": 1.8, "PBEsol": 0.9, "RPBE": 3.3, "spread": 2.4}}}}, "structures": {"of": "Pb as an interstitial, or on a site beside an interstitial Cu atom, at the boundary, relaxed in r²SCAN", "cell_A": [[7.1513, 5.6536, 0.0], [-7.1513, 5.6536, 0.0], [0.0, 0.0, 23.2678]], "boundary_at_z_A": 11.63, "symbols": "Cu Cu Cu Cu Cu Cu Cu Cu Cu Cu Cu Cu Cu Cu Cu Cu Cu Cu Cu Cu Cu Cu Cu Cu Cu Cu Cu Cu Cu Cu Cu Cu Cu Cu Cu Cu Cu Cu Cu Cu Cu Cu Cu Cu Cu Cu Cu Cu Cu Cu Cu Cu Cu Cu Cu Cu Cu Cu Cu Cu Cu Cu Cu Cu Cu Cu Cu Cu Cu Cu Cu Cu Cu Cu Cu Cu Cu Cu Cu Cu Cu Cu Cu Cu Cu Cu Cu Cu Cu Cu Cu Cu Cu Cu Cu Cu Cu Cu Cu Cu Cu Cu Cu Cu Cu Cu Cu Cu Cu Cu Cu Cu Cu Cu Cu Cu Cu Cu Cu Cu Cu Cu Cu Cu Cu Cu Cu Cu Cu Cu Cu Cu Cu Cu Cu Cu Cu Cu Cu Cu Cu Cu Cu Cu Cu Cu Cu Cu Cu Cu Cu Cu Cu Cu Cu Cu Cu Cu Cu Cu Pb", "lowest_form_A": [[-0.89, 10.37, 0.0], [-2.68, 6.55, 0.0], [-2.68, 8.78, 1.15], [-0.89, 7.06, 1.56], [-0.89, 7.06, 21.7], [-2.68, 8.78, 22.12], [2.68, 4.71, 0.0], [0.89, 0.9, 0.0], [0.89, 3.13, 1.15], [2.68, 1.4, 1.56], [2.68, 1.4, 21.7], [0.89, 3.13, 22.12], [2.68, 10.37, 0.0], [0.89, 6.55, 0.0], [0.89, 8.78, 1.15], [2.68, 7.06, 1.56], [2.68, 7.06, 21.7], [0.89, 8.78, 22.12], [6.26, 10.37, 0.0], [4.47, 6.55, 0.0], [4.47, 8.78, 1.15], [6.26, 7.06, 1.56], [6.26, 7.06, 21.7], [4.47, 8.78, 22.12], [-2.68, 11.01, 2.08], [-0.89, 9.35, 2.69], [-2.68, 7.6, 3.27], [-0.89, 5.92, 3.8], [-2.68, 9.88, 4.36], [-0.88, 8.18, 4.94], [-2.67, 6.48, 5.5], [-0.89, 10.44, 6.04], [-2.68, 8.74, 6.59], [-0.85, 7.03, 7.21], [-2.7, 10.99, 7.72], [-0.9, 9.31, 8.28], [-2.68, 7.56, 8.77], [-0.89, 5.88, 9.5], [-2.66, 9.91, 9.98], [-1.09, 8.09, 10.44], [-2.72, 6.47, 11.62], [-0.9, 10.28, 11.63], [-1.12, 8.1, 12.82], [-2.66, 9.94, 13.29], [-0.88, 5.9, 13.75], [-2.68, 7.58, 14.5], [-0.9, 9.32, 14.98], [-2.7, 11.0, 15.54], [-0.85, 7.04, 16.05], [-2.68, 8.76, 16.68], [-0.9, 10.45, 17.22], [-2.66, 6.49, 17.76], [-0.88, 8.19, 18.32], [-2.68, 9.89, 18.91], [-0.89, 5.93, 19.46], [-2.68, 7.61, 19.99], [-0.89, 9.35, 20.58], [-2.68, 11.01, 21.18], [0.89, 5.35, 2.08], [2.68, 3.7, 2.68], [0.89, 1.95, 3.26], [2.69, 0.27, 3.8], [0.9, 4.23, 4.35], [2.68, 2.53, 4.92], [0.9, 0.83, 5.47], [2.67, 4.78, 6.05], [0.9, 3.09, 6.6], [2.68, 1.39, 7.16], [0.9, 5.34, 7.79], [2.68, 3.66, 8.29], [0.9, 1.94, 8.86], [2.74, 0.27, 9.43], [0.9, 4.15, 10.07], [2.85, 2.52, 10.44], [0.9, -1.32, 13.43], [2.77, 4.67, 11.63], [2.86, 2.53, 12.82], [0.9, 4.18, 13.18], [2.74, 0.29, 13.83], [0.9, 1.96, 14.4], [2.68, 3.67, 14.97], [0.9, 5.35, 15.47], [2.67, 1.4, 16.11], [0.9, 3.1, 16.66], [2.67, 4.8, 17.22], [0.9, 0.84, 17.8], [2.68, 2.54, 18.34], [0.9, 4.23, 18.92], [2.69, 0.27, 19.46], [0.9, 1.95, 20.0], [2.68, 3.7, 20.59], [0.9, 5.36, 21.18], [0.89, 11.01, 2.09], [2.68, 9.35, 2.69], [0.89, 7.6, 3.27], [2.68, 5.92, 3.8], [0.9, 9.88, 4.37], [2.67, 8.18, 4.94], [0.89, 6.47, 5.5], [2.69, 10.44, 6.04], [0.9, 8.73, 6.64], [2.64, 7.03, 7.21], [0.9, 11.02, 7.7], [2.7, 9.31, 8.28], [0.9, 7.58, 9.0], [2.68, 5.88, 9.5], [0.9, 9.94, 9.85], [2.88, 8.08, 10.44], [0.9, 6.2, 11.56], [2.69, 10.28, 11.63], [2.91, 8.1, 12.82], [0.9, 8.5, 11.66], [2.68, 5.9, 13.76], [0.9, 7.6, 14.25], [2.7, 9.32, 14.98], [0.9, 11.04, 15.58], [2.64, 7.04, 16.05], [0.9, 8.75, 16.62], [2.69, 10.45, 17.22], [0.9, 6.48, 17.76], [2.67, 8.18, 18.32], [0.9, 9.89, 18.9], [2.68, 5.93, 19.46], [0.9, 7.6, 19.99], [2.68, 9.35, 20.58], [0.9, 11.01, 21.18], [4.47, 11.01, 2.08], [6.26, 9.35, 2.68], [4.46, 7.6, 3.27], [6.25, 5.92, 3.8], [4.47, 9.88, 4.36], [6.26, 8.18, 4.92], [4.46, 6.48, 5.5], [6.27, 10.44, 6.05], [4.47, 8.74, 6.59], [6.27, 7.04, 7.16], [4.49, 10.99, 7.72], [6.27, 9.31, 8.28], [4.47, 7.56, 8.77], [6.21, 5.92, 9.43], [4.45, 9.91, 9.98], [6.1, 8.17, 10.44], [4.51, 6.47, 11.62], [6.18, 10.32, 11.63], [6.09, 8.18, 12.82], [4.46, 9.94, 13.29], [6.21, 5.94, 13.83], [4.48, 7.58, 14.5], [6.27, 9.32, 14.97], [4.5, 11.0, 15.54], [6.28, 7.05, 16.11], [4.47, 8.75, 16.68], [6.28, 10.45, 17.22], [4.46, 6.49, 17.76], [6.26, 8.19, 18.34], [4.47, 9.89, 18.91], [6.25, 5.93, 19.46], [4.46, 7.61, 19.99], [6.26, 9.35, 20.59], [4.47, 11.01, 21.18], [0.9, 1.05, 11.64]], "top_of_the_easiest_route_A": [[-0.89, 10.37, 0.0], [-2.68, 6.55, 0.0], [-2.68, 8.78, 1.15], [-0.89, 7.06, 1.56], [-0.89, 7.06, 21.7], [-2.68, 8.78, 22.12], [2.68, 4.71, 0.0], [0.89, 0.9, 0.0], [0.89, 3.13, 1.15], [2.68, 1.4, 1.56], [2.68, 1.4, 21.7], [0.89, 3.13, 22.12], [2.68, 10.37, 0.0], [0.89, 6.55, 0.0], [0.89, 8.78, 1.15], [2.68, 7.06, 1.56], [2.68, 7.06, 21.7], [0.89, 8.78, 22.12], [6.26, 10.37, 0.0], [4.47, 6.55, 0.0], [4.47, 8.78, 1.15], [6.26, 7.06, 1.56], [6.26, 7.06, 21.7], [4.47, 8.78, 22.12], [-2.68, 11.0, 2.08], [-0.89, 9.34, 2.68], [-2.67, 7.59, 3.26], [-0.87, 5.9, 3.8], [-2.67, 9.86, 4.35], [-0.88, 8.16, 4.91], [-2.66, 6.45, 5.47], [-0.88, 10.42, 6.03], [-2.65, 8.7, 6.61], [-0.87, 6.99, 7.13], [-2.67, 10.96, 7.75], [-0.84, 9.28, 8.26], [-2.6, 7.52, 8.86], [-0.81, 5.78, 9.37], [-2.61, 9.79, 9.99], [2.65, 5.82, 9.44], [-2.84, 6.45, 11.7], [-0.84, 10.66, 11.64], [-1.91, 8.57, 12.74], [-2.7, 10.66, 13.26], [-0.89, 6.1, 13.66], [-2.8, 7.48, 14.55], [-1.04, 9.39, 14.92], [-2.7, 11.15, 15.58], [-0.95, 7.08, 16.1], [-2.71, 8.79, 16.68], [-0.92, 10.48, 17.22], [-2.7, 6.51, 17.8], [-0.92, 8.21, 18.34], [-2.7, 9.91, 18.92], [-0.91, 5.94, 19.47], [-2.69, 7.62, 20.01], [-0.9, 9.36, 20.59], [-2.69, 11.02, 21.19], [0.9, 5.35, 2.08], [2.69, 3.68, 2.68], [0.9, 1.93, 3.26], [2.7, 0.25, 3.78], [0.91, 4.2, 4.36], [2.71, 2.5, 4.92], [0.92, 0.8, 5.48], [2.72, 4.74, 6.04], [0.93, 3.02, 6.6], [2.73, 1.34, 7.17], [0.95, 5.25, 7.71], [2.73, 3.58, 8.3], [0.97, 1.86, 8.87], [2.76, 0.26, 9.47], [0.94, 4.12, 10.06], [2.78, 2.43, 10.47], [1.08, 0.92, 11.56], [2.79, 4.55, 11.64], [2.72, 2.48, 12.84], [0.92, 4.26, 13.24], [2.55, 0.27, 13.78], [0.99, 2.05, 14.5], [2.75, 3.78, 14.94], [0.82, 5.4, 15.51], [2.64, 1.4, 16.17], [0.9, 3.16, 16.68], [2.66, 4.85, 17.21], [0.87, 0.85, 17.79], [2.66, 2.57, 18.36], [0.88, 4.26, 18.92], [2.67, 0.28, 19.46], [0.88, 1.96, 20.0], [2.68, 3.71, 20.6], [0.88, 5.36, 21.19], [0.9, 11.0, 2.07], [2.69, 9.34, 2.68], [0.91, 7.59, 3.26], [2.7, 5.9, 3.8], [0.91, 9.87, 4.33], [2.71, 8.16, 4.91], [0.92, 6.45, 5.49], [2.71, 10.42, 6.01], [0.92, 8.73, 6.55], [2.73, 7.0, 7.15], [0.93, 10.98, 7.7], [2.69, 9.31, 8.25], [0.95, 7.53, 8.69], [2.42, 8.15, 12.81], [0.96, 10.04, 9.96], [2.54, 8.1, 10.41], [1.15, 6.23, 11.67], [2.68, 10.3, 11.64], [4.48, 8.54, 11.77], [0.8, 9.9, 13.24], [2.46, 6.04, 13.84], [0.73, 7.72, 14.43], [2.64, 9.33, 14.95], [0.89, 11.0, 15.56], [2.63, 7.1, 16.06], [0.84, 8.78, 16.66], [2.66, 10.44, 17.23], [0.87, 6.5, 17.76], [2.66, 8.19, 18.32], [0.87, 9.9, 18.91], [2.67, 5.94, 19.47], [0.88, 7.61, 20.0], [2.68, 9.35, 20.58], [0.89, 11.01, 21.18], [4.48, 11.0, 2.08], [6.27, 9.34, 2.68], [4.48, 7.59, 3.26], [6.27, 5.9, 3.79], [4.49, 9.86, 4.35], [6.27, 8.15, 4.93], [4.49, 6.45, 5.48], [6.29, 10.39, 6.03], [4.49, 8.71, 6.6], [6.27, 7.01, 7.17], [4.51, 10.96, 7.69], [6.31, 9.23, 8.27], [4.45, 7.58, 8.88], [6.27, 5.89, 9.38], [4.49, 9.92, 9.89], [6.37, 8.05, 10.43], [4.37, 6.34, 11.12], [6.24, 10.34, 11.62], [6.55, 8.12, 12.79], [4.47, 10.13, 13.41], [6.45, 6.04, 13.88], [4.47, 7.62, 14.23], [6.26, 9.37, 14.93], [4.44, 11.0, 15.62], [6.27, 7.12, 16.09], [4.45, 8.74, 16.61], [6.24, 10.45, 17.23], [4.46, 6.52, 17.79], [6.25, 8.21, 18.34], [4.45, 9.89, 18.9], [6.24, 5.94, 19.47], [4.46, 7.62, 20.0], [6.25, 9.36, 20.58], [4.46, 11.01, 21.18], [-0.53, 8.0, 10.79]]}, "notes_on_the_results": {"doubts": ["For Pb as an interstitial, or on a site beside an interstitial Cu atom, at the boundary: in this narrow cell it can travel through its periodic image, by a closed row of displaced atoms or by leaving a part of itself behind, which is no lone defect's route. Such forms, and the hops whose proposed paths do so, were set aside. ", "For Pb as an interstitial, or on a site beside an interstitial Cu atom, at the boundary: at its highest point along [1-30] the two sides have sheared by 0.4 Å, which one defect couldn't do to a wide boundary, so that barrier may depend on the cell's width.", "For Pb as an interstitial, or on a site beside an interstitial Cu atom, at the boundary: its highest hop along [1-30] moves 7 atoms at once, by 12.4 Å in all, in a cell only 9.1 Å wide, so its barrier may depend on that width."]}, "run_times": ["search for forms and paths on the learned potential PET-MAD, 27 runs (107 to 161 atoms): 2 to 5,252 s each on 8 vCPUs (AMD EPYC, AMD EPYC 9755, Intel Xeon).", "search for forms and paths on the learned potential PET-MAD, 4 runs (159 to 161 atoms): 71 to 3,295 s each on 16 vCPUs (AMD EPYC, AMD EPYC 9755, Intel Xeon).", "force constants on the learned potential PET-MAD, from which DFT's optimiser starts, 26 runs (159 to 161 atoms): 46 to 386 s each on 8 vCPUs (AMD EPYC, AMD EPYC 9755, Intel Xeon).", "r²SCAN relaxations of forms, paths and saddles in the DFT code, 32 runs (159 to 161 atoms): 13 to 108 s each on one H100.", "r²SCAN single point, with a search for lower electronic states, in the DFT code, 26 runs (107 to 161 atoms): 35 to 69 s each on one H100.", "PBEsol stresses of the perfect crystal, for its lattice, in the DFT code (1 atoms): 4 s on 16 vCPUs (AMD EPYC).", "PBEsol single point, with a search for lower electronic states, in the DFT code, 10 runs (159 to 161 atoms): 26 to 33 s each on one H100.", "RPBE stresses of the perfect crystal, for its lattice, in the DFT code (1 atoms): 5 s on 16 vCPUs (AMD EPYC).", "RPBE single point, with a search for lower electronic states, in the DFT code, 10 runs (159 to 161 atoms): 27 to 40 s each on one H100.", "r²SCAN single point, with a search for lower electronic states, in the DFT code, 2 runs (108 to 160 atoms): 371 to 796 s each on 16 vCPUs (AMD EPYC).", "PBEsol single point, with a search for lower electronic states, in the DFT code (160 atoms): 453 s on 16 vCPUs (AMD EPYC).", "RPBE single point, with a search for lower electronic states, in the DFT code (160 atoms): 482 s on 16 vCPUs (AMD EPYC).", "r²SCAN relaxations of forms, paths and saddles in the DFT code, 5 runs (107 to 108 atoms): 249 to 477 s each on 8 vCPUs (AMD EPYC 9755).", "PBEsol single point, with a search for lower electronic states, in the DFT code, 4 runs (107 to 108 atoms): 311 to 678 s each on 8 vCPUs (AMD EPYC, AMD EPYC 9755).", "RPBE single point, with a search for lower electronic states, in the DFT code, 4 runs (107 to 108 atoms): 339 to 638 s each on 8 vCPUs (AMD EPYC, AMD EPYC 9755)."]}